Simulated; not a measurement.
{"formula": "RuGa2", "space_group": "Fddd", "property": "surface energy and band edges", "of": {"face": "(0 1 0)", "termination": "Ga, with Ru at 0.66 Å beneath it as cut"}, "method": {"name": "r²SCAN on a slab, with HSE06 for the band edges that are marked so", "program": "dft", "known_error": "In our tests on ten faces, ionisation energies were on average 0.4 eV off in HSE06 and 0.8 in r²SCAN, and up to 1.1 and 1.7 too low (MgO), and seven faces' affinities 0.3 and 0.4 eV off on average, and up to 0.9 and 1.2; the surface energy is untested."}, "notes": ["The band edges given are the crystal's own.", "The surface stress is rough: in our test on one face of a metal, it went from 0.8 to 1.9 N/m with the mesh and the thickness.", "The cut breaks 29.2 Ru–Ga (2.71 to 2.74 Å), 19.5 Ga–Ga (2.58 to 2.77 Å) and 9.7 Ru–Ru (3.21 Å) bonds per nm², for the two new faces together.", "The slab is bare and stoichiometric. A learned potential (PET-OMat) chose its cut and starting positions, from which r²SCAN relaxed it, with its middle held. A reconstruction may have been missed.", "The remaining notes are on the crystal's structure and ground state.", "In an intermetallic compound, boride, carbide or silicide of a transition metal, the gap in r²SCAN can be too wide as well as too narrow."], "caution": "Some of these results are doubtful; see the notes after them.", "structure": {"origin_choice": 2, "cell": {"a": 4.726, "b": 8.186, "c": 8.682}, "sites": [["Ru", "8a", 0.125, 0.125, 0.125], ["Ga", "16f", 0.125, 0.4556, 0.125]], "relaxed_in": "r²SCAN", "starting_structure": "a calculated one from the Materials Project", "slab": {"atoms": 36, "thickness_A": 24.6, "surface_cell": {"a": 4.73, "b": 4.94, "gamma": 61.4}}}, "values": {"surface_energy_J_per_m2": 1.97, "ionisation_energy_eV": 4.56, "electron_affinity_eV": 4.3, "ionisation_energy_hse06_eV": 4.53, "electron_affinity_hse06_eV": 3.95, "work_function_eV": 4.98, "gap_at_face_eV": 0.0, "tensile_surface_stress_averaged_over_directions_N_per_m": 1.3, "outer_atoms_move_out_from_slab_middle_A": {"Ga": -0.08}}, "ground_state": {"method": "r²SCAN", "program": "dft", "energy_above_hull_meV_per_atom": 0, "magnetic_order": "none"}, "notes_on_the_results": {"notes": ["The face has states of its own at the Fermi level. Moments or a larger reconstruction could open a gap and lower the energy.", "In the slab's middle the Fermi level lies 0.4 eV under the crystal's gap. In a thick crystal, charge would pass between the face and the inside and bend the bands, so the ionisation energy and the affinity may be too low by about as much.", "The band edges in HSE06 rest on its gap for the crystal, of 0.59 eV. In our tests on eight semiconductors of Ru or Ir, HSE06's gaps were 0.3 eV wider than measured on average, and r²SCAN's were the nearer in six.", "HSE06 was run on a mesh that is coarse for a slab with no gap, so its band edges are less sure."]}, "run_times": {"this_property": ["The learned potential PET-OMat, first guess at the structure, which DFT may not use (6 atoms): 11 s on 4 vCPUs (AMD EPYC).", "The learned potential PET-OMat, screening and relaxations of candidate slabs, 3 runs (at most 128 atoms): from 22 s (1 face) to 1.7 min (14 faces) on 16 vCPUs (Intel Xeon), summing to 2.5 min.", "r²SCAN relaxation in a fixed cell, 7 runs (cell with vacuum): from 17 s (24 atoms, 25 k-points, 6 steps) to 87 s (36 atoms, 64 k-points, 4 steps) on 16 vCPUs, summing to 6.2 min.", "r²SCAN relaxation in a fixed cell (24 atoms, 25 k-points, cell with vacuum, 7 steps): 35 s on 4 vCPUs (AMD EPYC 9R45).", "r²SCAN relaxation in a fixed cell (24 atoms, 64 k-points, cell with vacuum, 4 steps): 4 s on one H100 GPU.", "r²SCAN single point (24 atoms, 132 k-points, cell with vacuum): 4 s on one H100 GPU.", "r²SCAN single point, 6 runs: from 30 s (24 atoms, 25 k-points, cell with vacuum) to 2.4 min (24 atoms, 144 k-points, cell with vacuum) on 4 vCPUs, summing to 6.7 min.", "r²SCAN single point, 5 runs (cell with vacuum): from 17 s (24 atoms, 25 k-points) to 1.8 min (36 atoms, 132 k-points) on 16 vCPUs (AMD EPYC), summing to 6.2 min.", "HSE06 single point with band energies (6 atoms, 6×6×6 k-mesh, bands at 5 k-points): 16 s on 16 vCPUs (AMD EPYC).", "r²SCAN single point with band energies (6 atoms, 6×6×6 k-mesh, bands at 1 k-point): 8 s on 4 vCPUs (Intel Xeon Platinum 8259CL).", "HSE06 single point, 3 runs (24 atoms, 25 k-points, cell with vacuum): 6.1 to 29 min each on 16 vCPUs (AMD EPYC), summing to 46 min.", "Together these used 17 vCPU-hours and 8 s of an H100.", "These runs were for 3 cuts of its faces together."]}}